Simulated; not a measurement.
{"formula": "KTlBaF6", "space_group": "P-31c", "property": "electric field gradients and quadrupole couplings", "method": {"name": "r²SCAN", "program": "dft", "known_error": "In our tests on 74 crystals, 83 quadrupole couplings of various elements lay typically 10% from the measured ones, and within 25% four times in five, though small ones can be far off."}, "notes": ["The gradients are for atoms at rest. Vzz is the tensor's principal value of largest size. A coupling is the size of eQVzz/h, for the isotope's tabulated quadrupole moment Q (Stone, IAEA, INDC(NDS)-0833, 2021).", "Spin–orbit coupling is left out, which can move the gradients at and beside Tl. In our tests it moved some heavy elements' by next to nothing, and Bi's in Bi₂Se₃ by over half.", "We haven't compared a gradient at Tl with measurement, so the known error doesn't cover it.", "The remaining notes are on the crystal's structure and ground state.", "The gap of a halide in r²SCAN is typically 25 to 35% too narrow, by our tests."], "values": {"sites": {"K": {"Vzz_1e21_V_per_m2": 1.7, "asymmetry": 0.0, "Vzz_axis": "along c", "isotope": "39K", "quadrupole_coupling_size_MHz": 2.48, "highest_NQR_line_MHz": 1.24}, "Tl": {"Vzz_1e21_V_per_m2": 5.04, "asymmetry": 0.0}, "Ba": {"Vzz_1e21_V_per_m2": 4.05, "asymmetry": 0.0, "isotope": "137Ba", "quadrupole_coupling_size_MHz": 23.1, "highest_NQR_line_MHz": 11.6}, "F": {"Vzz_1e21_V_per_m2": 9.47, "asymmetry": 0.1}}}, "structure": {"cell": {"a": 6.308, "c": 10.481}, "sites": [["K", "2c", "1/3", "2/3", 0.25], ["Tl", "2d", "2/3", "1/3", 0.25], ["Ba", "2b", 0, 0, 0], ["F", "12i", 0.0533, 0.3704, 0.636]], "relaxed_in": "r²SCAN", "starting_structure": "a calculated one from the Alexandria database"}, "ground_state": {"method": "r²SCAN", "program": "dft", "energy_above_hull_meV_per_atom": 85, "magnetic_order": "none"}, "run_times": {"this_property": ["r²SCAN single point with electric field gradients (18 atoms, 144 k-points): 16 s on 4 vCPUs (Intel Xeon)."]}}